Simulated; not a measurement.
{"series": "Capture at the levels of H_i–O_i in β-Ga₂O₃", "what_changes": "the charge", "about": "These values are gathered from the members' own records, and the series may have further members that aren't given here. A pair of members is compared in the methods that have both. The methods disagree on it if two put it in opposite orders, each by more than any stated margin, and it's otherwise too close to tell if one is within that margin. Signs are counted likewise. A percentage is null where the mean size is within the margin. Agreement between methods doesn't show that they're right.", "quantities": [{"quantity": "the level above the valence band, in eV", "methods_and_checks": ["DFT, in supercells of 120 to 224 sites, with the screened hybrid HSE06, r²SCAN with 1/ε∞ of exact exchange (DD-r²SCAN), the middle-range hybrid HISS and plain r²SCAN. Each has its own band edges and its own curves, along the line between the two charges' minima. A small v is a vacancy. HSE06's levels passed their lab check, missing 55 measured ones, mostly in Si, Ge and GaN, by 0.13 eV on average (10% of the gap), while HISS's and r²SCAN's failed it. HSE06's differences within a host missed by 0.14 eV, nearly their own mean size, its only three in oxides were about 0.4 eV too shallow, and no gate oxide or silicon nitride was checked."], "members": [{"member": "(+2/+1)", "note": "Its own record has further notes.", "HSE06": 0.88, "DD-r²SCAN": 1.54, "HISS": 1.41, "r²SCAN": 0.06}, {"member": "(+1/0)", "note": "0 is never the stable charge. Its own record has further notes.", "HSE06": 3.12, "DD-r²SCAN": 3.67, "HISS": 3.84}]}, {"quantity": "the mean of the two charges' relaxation energies, in eV", "methods_and_checks": ["DFT, in supercells of 120 to 224 sites, with the screened hybrid HSE06, r²SCAN with 1/ε∞ of exact exchange (DD-r²SCAN), the middle-range hybrid HISS and plain r²SCAN. Each has its own band edges and its own curves, along the line between the two charges' minima. A small v is a vacancy. These missed their lab check: 20 in HSE06, mostly in GaN, were too large by 0.17 eV on average (53% of their mean), as an offset and not a factor, though changes within a host were good to 28%."], "members": [{"member": "(+2/+1)", "note": "Its own record has further notes. HSE06's and r²SCAN's rest on an extended curve.", "HSE06": 1.63, "DD-r²SCAN": 1.71, "HISS": 1.77, "r²SCAN": 1.32}, {"member": "(+1/0)", "note": "0 is never the stable charge. Its own record has further notes. HSE06's, DD-r²SCAN's, HISS's and r²SCAN's rest on an extended curve."}]}, {"quantity": "the classical barrier to capturing an electron, in eV, where the level is in the gap and the curves give one under 2.5", "methods_and_checks": ["DFT, in supercells of 120 to 224 sites, with the screened hybrid HSE06, r²SCAN with 1/ε∞ of exact exchange (DD-r²SCAN), the middle-range hybrid HISS and plain r²SCAN. Each has its own band edges and its own curves, along the line between the two charges' minima. A small v is a vacancy. These missed their lab check: half of 16 in HSE06 were 0.12 to 2.3 eV where the measured activation energy is under 0.09, so a high one doesn't show that the real capture is slow."], "members": [{"member": "(+2/+1)", "note": "Its own record has further notes."}, {"member": "(+1/0)", "note": "0 is never the stable charge. Its own record has further notes. HSE06's, DD-r²SCAN's, HISS's and r²SCAN's rest on an extended curve."}]}, {"quantity": "the classical barrier to capturing a hole, in eV, where the level is in the gap and the curves give one under 2.5", "methods_and_checks": ["DFT, in supercells of 120 to 224 sites, with the screened hybrid HSE06, r²SCAN with 1/ε∞ of exact exchange (DD-r²SCAN), the middle-range hybrid HISS and plain r²SCAN. Each has its own band edges and its own curves, along the line between the two charges' minima. A small v is a vacancy. These missed their lab check: half of 16 in HSE06 were 0.12 to 2.3 eV where the measured activation energy is under 0.09, so a high one doesn't show that the real capture is slow."], "members": [{"member": "(+2/+1)", "note": "Its own record has further notes. HSE06's and r²SCAN's rest on an extended curve.", "HSE06": 0.07, "DD-r²SCAN": 0.0, "HISS": 0.01}, {"member": "(+1/0)", "note": "0 is never the stable charge. Its own record has further notes.", "HSE06": 0.0, "DD-r²SCAN": 0.01, "HISS": 0.0, "r²SCAN": 0.06}]}]}